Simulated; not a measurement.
{"formula": "K3LiTl2I6", "space_group": "C2/m", "property": "Bader charges", "method": {"name": "r²SCAN+rVV10, with Bader's analysis of the density", "program": "our DFT code", "known_error": "In our tests on over 100 crystals, our DFT code's and VASP's mean charges of an element differed by 0.01 e in the median, and by about 0.3 e at most, in perchlorates, where our DFT code's match a calculation with all the electrons."}, "notes": ["A Bader charge is not an oxidation state: in a salt it's usually smaller, and in an alloy it also counts how the atoms share the space.", "Our own script averages the atoms' charges, and gives any maximum of the density on a bond between two like atoms of a non-metal or metalloid to those atoms.", "The values leave out spin–orbit coupling.", "The remaining notes are on the crystal's structure and ground state.", "Without spin–orbit coupling, the gap in r²SCAN+rVV10 of a halide of Tl or Pb is typically about 10% too narrow.", "With spin–orbit coupling a gap in r²SCAN+rVV10 is usually too narrow, so it needn't be nearer the real one than the gap without."], "structure": {"cell": {"a": 8.443, "b": 14.561, "c": 8.315, "beta": 109.87}, "sites": [["K", "2a", 0, 0, 0], ["K", "4g", 0, 0.3231, 0], ["Li", "2d", 0, 0.5, 0.5], ["Tl", "4h", 0, 0.1629, 0.5], ["I", "4i", 0.2746, 0, 0.7412], ["I", "8j", 0.2304, 0.3461, 0.7333]], "relaxed_in": "r²SCAN+rVV10", "starting_structure": "a calculated one from the Alexandria database"}, "values": {"mean_charges_e": {"K": 0.82, "Li": 0.93, "Tl": 0.58, "I": -0.76}, "mean_basin_volumes_Å3": {"K": 22.8, "Li": 4.9, "Tl": 33.4, "I": 56.7}}, "ground_state": {"method": "r²SCAN+rVV10", "program": "our DFT code", "energy_above_hull_meV_per_atom": 35, "magnetic_order": "none"}, "run_times": {"this_property": ["Our DFT code, r²SCAN+rVV10 single point with Bader charges (12 atoms, 100 k-points): 37 s on 16 vCPUs (Intel Xeon)."]}}